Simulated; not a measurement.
{"material": "amorphous Si₃₀Te₇₀", "family": "selector and phase-change alloys", "design": {"base": "Te", "second": "Si", "second_percent": 30, "third": null, "third_percent": 0, "fourth": null, "fourth_percent": 0}, "nominal_atomic_percent": {"Si": 30.0, "Te": 70.0}, "method": "A learned potential (a NEP) cooled 6 melts of about 100 atoms (starting temperature 1200 K) at 0.7 K/ps, under 0.3 GPa, and another, PET-MAD, annealed them. r²SCAN+rVV10 then relaxed each glass's atoms and volume at 0 K. The melts were cooled under a load, which was chosen to bring six trial glasses near their measured densities. So fast a quench leaves more disorder than a real glass has, and the composition may really crystallise or unmix. VASP then calculated the cells in r²SCAN+rVV10 at one k-point, without spin. A cell counts as relaxed if no force is over 0.15 eV/Å. A learned potential proposes how the ions follow a strain or a field, and directions in which it slides are pinned. That can leave one cell's modulus a fifth too high. The moduli are Voigt's averages, an upper bound. Neighbours are counted within 0.4 Å of the sum of their covalent radii but not across four-membered rings, and their means are over the atoms. The mean bond length averages each kind of bond's median. The formation energy is from the elements' crystals and molecules, whose runs had their own cutoff and k-meshes, with no correction. The electrons' responses are plain r²SCAN's. The spectrum is of independent electrons on a finer mesh, with the empty bands raised by HSE06's shift. Tauc's line is fitted where α is 100,000 to 400,000 per cm. The index is at 1550 nm, from that spectrum alone. The index leaves out the defects' absorption, below the Tauc gap or under 0.25 eV in r²SCAN. A nearly gapless cell's index can be a fifth from the others'.", "check_against_measurements": {"summary": "Against measurements on chalcogenide films and glasses, this method's mean error, and its root-mean-square error in a change, were: density 3% low and 4% (32 cases, and 1 with no value); Young's modulus 14% low and 20% (32 cases); index 7% high and 11% (18 cases); dielectric constant κ 4% high and 24% (8 cases, and 2 with no value); Tauc gap 22% low and 29% (27 cases). Over amorphous materials of all sorts, they were 1% high and 2% for 50 bond lengths, and 1% high and 13% for 53 coordination numbers. Between like materials the Tauc gap did no better than predicting no change. There were too few cases to judge dielectric constant κ. No formation energy or thermal conductivity was compared.", "properties": {"density": {"bar": "met", "least_change_taken_as_resolved": "10%"}, "Young's modulus": {"bar": "missed, with an error in a change of 20%, against a bar of 13% and 44% for predicting no change", "least_change_taken_as_resolved": "22%"}, "refractive index": {"bar": "missed, with an error in a change of 11%, against a bar of 3.5% and 22% for predicting no change", "least_change_taken_as_resolved": "13%"}, "mean bond length": {"bar": "missed, with an error in a change of 2.7% among films, against a bar of 2% and 22% for predicting no change", "least_change_taken_as_resolved": "4%"}, "mean coordination number": {"bar": "missed, with an error in a change of 13% (15% among films), against a bar of 10% and 69% for predicting no change", "least_change_taken_as_resolved": "17%"}}, "failed": {"Tauc gap, between like materials": "an error in a change of 29%, against a bar of 9% and 24% for predicting no change"}}, "remarks": ["Tauc's line is fitted to the cells' mean r²SCAN spectrum of independent electrons, raised by that much, where α is 100,000 to 400,000 cm⁻¹."], "density_g_per_cm3": {"mean": 4.46, "standard_error": 0.037, "cells": 6}, "youngs_modulus_gpa": {"mean": 16.438, "standard_error": 0.992, "cells": 6}, "refractive_index": {"mean": 2.972, "standard_error": 0.073, "cells": 4}, "static_dielectric_constant": {"mean": 10.264, "standard_error": 0.272, "cells": 3}, "tauc_gap_ev": {"mean": 1.255, "standard_error": 0.086, "cells": 4}, "mean_coordination": {"mean": 2.643, "standard_error": 0.006, "cells": 6}, "mean_bond_length_angstrom": {"mean": 2.562, "standard_error": 0.003, "cells": 6}, "formation_energy_ev_per_atom": {"mean": 0.021, "standard_error": 0.002, "cells": 6}, "reuss_lower_bound_on_youngs_modulus_gpa": 14.79, "neighbours": {"Si": {"Si": {"number": 0.556, "median_distance_angstrom": 2.346}, "Te": {"number": 3.444, "median_distance_angstrom": 2.533}}, "Te": {"Si": {"number": 1.476, "median_distance_angstrom": 2.533}, "Te": {"number": 0.586, "median_distance_angstrom": 2.797}}}, "spectrum": {"note": "Near and below the gap it includes the defect states that so fast a quench leaves.", "photon_energy_ev": [0.3, 0.8, 1.3, 1.8, 2.3, 2.8, 3.3, 3.8, 4.3], "epsilon_2": [0.0, 0.574, 1.141, 2.697, 5.522, 7.935, 8.519, 8.102, 8.747]}, "notes_on_the_results": {"remarks": ["Cell 3 gave no response to a field. Its ε∞ was very uneven or far too large, as a level in the gap can make it, and is left out.", "HSE06's highest filled and lowest empty levels at Γ, which may be a defect's, lie 1.46, 1.35, 0.61, 0.81 eV apart in the cells. It puts the six levels on each side of the gap 0.43 eV further apart, on average, than r²SCAN does.", "The cells' own indices are 2.864, 2.924, 3.180, 2.910, and those cells' mean density is 4.466 g/cm³."]}, "run_times": ["melt and quench on a learned NEP in LAMMPS, and an anneal on PET-MAD-S 1.6, 6 runs (100 atoms): 1,054 to 1,336 s each on 4 vCPUs (AMD EPYC).", "r²SCAN+rVV10 relaxation in VASP, 6 runs (100 atoms): 556 to 2,128 s each on 16 vCPUs (AMD EPYC, Intel Xeon).", "r²SCAN response to a field in VASP, 4 runs (100 atoms): 1,238 to 4,270 s each on 16 vCPUs (AMD EPYC, Intel Xeon).", "r²SCAN+rVV10 force constants in VASP, 4 runs (100 atoms): 522 to 951 s each on 16 vCPUs (AMD EPYC, Intel Xeon).", "r²SCAN+rVV10 elastic constants in VASP, 6 runs (100 atoms): 872 to 2,469 s each on 16 vCPUs (AMD EPYC, Intel Xeon).", "HSE06 levels in VASP, 4 runs (100 atoms): 146 to 329 s each on 16 vCPUs (AMD EPYC, Intel Xeon).", "r²SCAN optical spectrum in VASP, 4 runs (100 atoms): 663 to 1,076 s each on 16 vCPUs (AMD EPYC, Intel Xeon)."]}